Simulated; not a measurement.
{"formula": "V3FeRu2", "space_group": "P4/mmm", "property": "plasma frequency and Fermi velocity", "method": {"name": "r²SCAN", "program": "The DFT code and BoltzTraP2 26.3.1", "known_error": "In our tests on 28 metals, its plasma frequencies missed the measured ones by 13% in the median and were mostly too high, most of all in the magnets Fe and FeSn, at 1.7 and 2.6 times the measured."}, "notes": ["BoltzTraP2 interpolated the bands from 576 irreducible k-points. The sums over the Fermi surface are at 300 K, without spin–orbit coupling. The plasma frequency is Drude's, unscreened. All electrons are taken to have one mean free path λ, which isn't calculated. Correlations that make electrons heavier are left out.", "These are the figures of the magnetic order that is given, and can change much with that order.", "The remaining notes are on the crystal's structure and ground state.", "r²SCAN puts the magnetic metals Cr, Fe and Co too low in energy beside many of their compounds, so one that has been made can seem unstable, most of all where that element is among its competing phases.", "r²SCAN can give a metal moments that are too large, or that the real one lacks, and can choose the wrong order."], "structure": {"cell": {"a": 2.962, "c": 8.902}, "sites": [["V", "1a", 0, 0, 0], ["V", "2g", 0, 0, 0.3418], ["Fe", "1d", 0.5, 0.5, 0.5], ["Ru", "2h", 0.5, 0.5, 0.1737]], "relaxed_in": "r²SCAN", "starting_structure": "a calculated one from the Alexandria database"}, "values": {"plasma_frequency_eV": 4.1, "rms_fermi_velocity_1e5_m_per_s": 2.87, "resistivity_times_mean_free_path_1e-16_ohm_m2": 9.5, "lowest_plasma_frequency_eV": 3.44, "highest_plasma_frequency_eV": 4.4, "resistivity_times_mean_free_path_along_best_axis_1e-16_ohm_m2": 8.09, "resistivity_times_mean_free_path_along_worst_axis_1e-16_ohm_m2": 14.6, "spin_polarisation_of_current_percent": -15}, "ground_state": {"method": "r²SCAN", "program": "dft", "energy_above_hull_meV_per_atom": 76, "magnetic_order": "ferrimagnetic"}, "notes_on_the_results": {"notes": ["The plasma frequency is 4.40 eV in the ab plane and 3.44 along c, with a root mean square of 4.10.", "The resistivity times λ is 8.09 × 10⁻¹⁶ Ω m² in the ab plane and 14.6 along c, with a harmonic mean of 9.50.", "The mean plasma frequency is 2.68 eV for the majority spin and 3.11 eV for the minority spin, which add in squares. In these sums the two spins have 0.47 and 0.55 states per eV and atom, with root-mean-square velocities of 2.77 and 2.95 × 10⁵ m/s. With one relaxation time, the current's spin polarisation is 15%, in favour of the minority spin."]}, "run_times": {"this_property": ["r²SCAN single point with band energies (6 atoms, 1,152 k-points, bands at 105 k-points, spin-polarised): 51 s on 4 vCPUs (Intel Xeon).", "r²SCAN single point with band energies, 4 runs (6 atoms, 1,152 k-points, spin-polarised): from 7 s (bands at 234 k-points) to 29 s (bands at 320 k-points) on 16 vCPUs, summing to 72 s.", "BoltzTraP2, band interpolation and Boltzmann transport, 3 runs (6 atoms): from 6 s (14 bands, 105 irreducible k-points) to 7 s (15 bands, 576 irreducible k-points) on 4 vCPUs (AMD EPYC), summing to 20 s.", "Together these used 24 vCPU-minutes."]}}